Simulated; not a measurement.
{"formula": "Li8Nb2O9", "space_group": "P-1", "property": "point defect", "of": {"defect": "Nb on Li's site", "site": ["Li", "2i", 0.2856, 0.6274, 0.0498]}, "method": {"name": "DD-RSH-CAM supercell at one k-point, with the atoms held where r²SCAN left them after a search in PBEsol, and corrected for its size", "program": "VASP 6.6.1, with our DFT code for the band gap and the permittivities, and pydefect 0.10.1 for the correction"}, "notes": ["Charges from +4 to −2 were calculated, in a supercell of 152 atoms whose images lie 8.8 Å apart. There, at one mean-value k-point, away from Γ, VASP relaxed 30 defect structures with PBEsol, and then, with r²SCAN, the best at each charge that the defect held. A relaxation stops, often at its first step in the second functional, once it is predicted to gain under 4 meV more in the first or 8 meV in the second, and that gain is counted. One that runs out of steps may have up to 50 meV left. The size correction (after Kumagai and Oba) uses a static permittivity of 18 to 21 by axis. Of three sites it is on the one that is lowest at a charge of +4, by 0.98 and 2.32 eV in PBEsol. Its other charges were started only there, and on another site its levels may differ. Of the 16 sites that Li has, only three were calculated.", "The exact exchange is cut off at 7.0 Å, the radius of a sphere of the supercell's volume, but the nearest images lie only 8.8 Å apart. A bond's or an ion's electrons spread over an Å or two, so they partly exchange with their own copies, which lowers the valence band, and can put a level in DD-RSH-CAM too high in the gap by perhaps 0.2 eV.", "The remaining notes are on the crystal's structure and ground state.", "In a wide-gap oxide of Ti, V, Nb, Ta, Mo or W, the gap in r²SCAN is typically 0 to 15% below the measured edge of absorption, by our tests."], "caution": "Some of these results are doubtful; see the notes after them.", "values": {"stable_charges": null, "transition_levels": null}, "structure": {"cell": {"a": 5.845, "b": 8.763, "c": 15.144, "alpha": 87.15, "beta": 79.16, "gamma": 70.65}, "sites": [["Li", "2i", 0.0216, 0.1257, 0.0429], ["Li", "2i", 0.0672, 0.6216, 0.462], ["Li", "2i", 0.0913, 0.8776, 0.7368], ["Li", "2i", 0.0957, 0.4083, 0.1429], ["Li", "2i", 0.1705, 0.6239, 0.2383], ["Li", "2i", 0.1751, 0.8702, 0.5372], ["Li", "2i", 0.2056, 0.3732, 0.9605], ["Li", "2i", 0.2445, 0.909, 0.3459], ["Li", "2i", 0.2856, 0.6274, 0.0498], ["Li", "2i", 0.2897, 0.3758, 0.7625], ["Li", "2i", 0.3297, 0.1289, 0.4456], ["Li", "2i", 0.3684, 0.8394, 0.1599], ["Li", "2i", 0.416, 0.3789, 0.5235], ["Li", "2i", 0.4395, 0.8771, 0.9781], ["Li", "2i", 0.4496, 0.1246, 0.261], ["Li", "2i", 0.4741, 0.6589, 0.6483], ["Nb", "2i", 0.0065, 0.3735, 0.3498], ["Nb", "2i", 0.1413, 0.1245, 0.8565], ["Nb", "2i", 0.2426, 0.1274, 0.6385], ["Nb", "2i", 0.3924, 0.6237, 0.8553], ["O", "2i", 0.0229, 0.3555, 0.8567], ["O", "2i", 0.0367, 0.1369, 0.5546], ["O", "2i", 0.0422, 0.8739, 0.2523], ["O", "2i", 0.1005, 0.6342, 0.9404], ["O", "2i", 0.1034, 0.3764, 0.6574], ["O", "2i", 0.1302, 0.1431, 0.3436], ["O", "2i", 0.1462, 0.8877, 0.0629], ["O", "2i", 0.193, 0.6235, 0.7494], ["O", "2i", 0.2053, 0.3842, 0.4365], ["O", "2i", 0.2638, 0.8731, 0.8429], ["O", "2i", 0.2775, 0.6142, 0.5593], ["O", "2i", 0.3094, 0.3725, 0.2471], ["O", "2i", 0.3401, 0.113, 0.9437], ["O", "2i", 0.359, 0.8961, 0.643], ["O", "2i", 0.4217, 0.364, 0.0563], ["O", "2i", 0.4238, 0.1251, 0.7506], ["O", "2i", 0.4747, 0.8575, 0.441], ["O", "2i", 0.4882, 0.6059, 0.1558]], "relaxed_in": "r²SCAN", "starting_structure": "a calculated one from the Materials Project"}, "ground_state": {"method": "r²SCAN", "program": "our DFT code", "energy_above_hull_meV_per_atom": 0, "magnetic_order": "none"}, "notes_on_the_results": {"notes": ["VASP then ran DD-RSH-CAM on seven of the defect's structures and on the perfect cell, with the atoms held. Those are the states that were stable in r²SCAN or might become so, with any other spin that lay lowest in PBEsol but that neither of the two could hold, and the hybrid hasn't tested any other charge. The valence-band top is the perfect cell's highest level, moved by r²SCAN's step from its k-point to the true top, and the gap of 6.6 eV is DD-RSH-CAM's by our DFT code. DD-RSH-CAM's share of exact exchange falls from 100% at short range to 27% at long range, which is the inverse of the crystal's electronic permittivity, and is half way between at 0.4 Å. Where a band edge is made of d levels whose shell isn't full, DD-RSH-CAM's gap can be far too wide: by 1 to 3 eV in the monoxides from MnO to NiO (Liu et al., 2020, J. Phys.: Condens. Matter 32, 015502). In our tests it is 0.7 eV too wide in TiO₂, whose shell is empty, and in LiCoO₂, whose cobalt has no moment, it is 6.5 eV where HSE06 gives 4.2.", "Its levels in DD-RSH-CAM aren't settled, since the exact exchange reaches too far for a supercell of this shape.", "Counting from the valence-band top, the study from r²SCAN's energies, in HSE06's gap of 4.9 eV, has (+4/+3) at 3.07 eV; (+3/+2) at 3.12 eV; (+2/+1) at 3.89 eV; (+1/0) at 3.96 eV; (0/−1) at 4.53 eV; (−1/−2) at 4.71 eV. That puts (+4/+3) 1.87 eV, (+3/+2) 1.82 eV, (+2/+1) 1.05 eV, (+1/0) 0.98 eV, (0/−1) 0.41 eV and (−1/−2) 0.23 eV below HSE06's conduction-band bottom.", "These further numbers aren't settled. By DD-RSH-CAM's own states, at +4, +3, +2, +1, 0, −1 and −2, (+4/+2) lies 2.51 eV below the conduction-band bottom, (+2/+1) lies 1.55 eV below the conduction-band bottom, (+1/0) lies 1.44 eV below the conduction-band bottom, (0/−1) lies 1.00 eV below the conduction-band bottom and (−1/−2) lies 0.51 eV below the conduction-band bottom."], "on_the_method": {"known_error": "This sort of defect wasn't checked systematically, but donors' levels deeper than 0.1 eV were 0.4 eV from measured ones on average, and anion vacancies' 0.2 eV."}}, "run_times": {"this_property": ["Our DFT code, r²SCAN DFPT permittivity and Born charges with their ground state (76 atoms, 16 k-points, further k-points of its own for the field's response): 32 s on 16 vCPUs (AMD EPYC).", "Our DFT code, RPA@r²SCAN dielectric matrix at one q-point with its ground state (76 atoms, 2 k-points, 2,998 empty bands, 100 eV screening cutoff): 10 min on 16 vCPUs (Intel Xeon).", "Our DFT code, DD-RSH-CAM single point (76 atoms, 12 k-points): 4.4 min on 32 vCPUs (Intel Xeon).", "Our DFT code, DD-RSH-CAM's screened stand-in single point with band energies (76 atoms, 12 k-points, bands at 3 k-points): 7.0 min on 32 vCPUs (Intel Xeon).", "Our DFT code, r²SCAN single point (76 atoms, 16 k-points): 25 s on 4 vCPUs (Intel Xeon 6975P-C).", "Our DFT code, HSE06 single point with band energies (76 atoms, 12 k-points, bands at 3 k-points): 5.0 min on 32 vCPUs (Intel Xeon).", "Our DFT code, r²SCAN single point with band energies (76 atoms, 30 k-points, bands at 4 k-points): 11 s on 16 vCPUs (AMD EPYC).", "Our DFT code, r²SCAN DFPT Γ-point phonons, permittivity and Born charges with their ground state (76 atoms, 16 k-points, further k-points of its own for the field's response): 13 s on one H100 GPU.", "pydefect, finite-size charge corrections, 36 runs: 2 to 5 s each on 4 vCPUs, summing to 1.7 min.", "Its runs, timed or not, include those on the perfect crystal, and the semilocal search for the defect's structures."]}}